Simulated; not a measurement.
{"formula": "RbNa2UCl6", "space_group": "R3", "property": "magnetic ground state among collinear orders", "method": {"name": "r²SCAN+U (U = 1 eV on uranium)", "program": "dft", "known_error": "On oxides and halides of Ce and uranium we have tested it on only two measured magnets, which are too few to give its error."}, "notes": ["The moments are spins alone, and a site's is that within a sphere whose radius is about 0.4 of its atom's shortest bond.", "The values with spin–orbit coupling rest on a further run, with no atom moved and the spins started along c. All the others leave it out. A small change in an actinide's spin doesn't show that the coupling matters little.", "The moments on uranium are the spins alone, without the orbital moment, which opposes the spin and is usually as large or larger. The real moments on uranium, and their order, may be quite different, or they may vanish.", "In our tests on UO₂, CeO₂ and CeF₃, the gap in r²SCAN+U was about 1 to 3 eV too narrow (against the measured gaps in Chen and Kaltsoyannis, J. Phys. Chem. C 126, 11426, 2022; Lukens et al., Chemical Science, 2023; and Itoh et al., Journal of Luminescence, 2009).", "With spin–orbit coupling a gap in r²SCAN+U is usually too narrow, so it needn't be nearer the real one than the gap without."], "caution": "Some of these results are doubtful; see the notes after them.", "structure": {"cell": {"a": 7.285, "c": 19.553}, "sites": [["Rb", "3a", 0, 0, 0], ["Na", "3a", 0, 0, 0.2088], ["Na", "3a", 0, 0, 0.7221], ["U", "3a", 0, 0, 0.5235], ["Cl", "9b", 0.0119, 0.3421, 0.7915], ["Cl", "9b", 0.0949, 0.7422, 0.2853]], "relaxed_in": "r²SCAN+U (U = 1 eV on uranium)", "starting_structure": "a calculated one from the Alexandria database"}, "values": {"magnetic_order": "ferromagnetic", "kind_of_order_is_decided_in_this_method": false, "net_moment_μB_per_formula_unit": 3.0, "magnetisation_T": 0.12, "site_moments_μB": {"U": 2.72}, "with_spin_orbit": {"sizes_of_spin_moments_μB": {"U": 2.62}, "net_spin_moment_μB_per_formula_unit": 2.9}, "without_it_on_the_same_k_points": {"sizes_of_spin_moments_μB": {"U": 2.72}, "net_spin_moment_μB_per_formula_unit": 3.0}, "list_of_orders": [{"order": "parallel spins", "energy_meV_per_magnetic_atom": 0}, {"order": "spins opposed in none of the U–U pairs at 7.28 Å and all at 7.76 Å", "energy_meV_per_magnetic_atom": 0.0}, {"order": "spins opposed in 2/3 of the U–U pairs at 7.28 Å and 1/3 at 7.76 Å", "energy_meV_per_magnetic_atom": 0.1}, {"order": "spins opposed in 2/3 of the U–U pairs at 7.28 Å and 2/3 at 7.76 Å", "energy_meV_per_magnetic_atom": 0.1}]}, "ground_state": {"method": "r²SCAN+U", "program": "dft", "energy_above_hull_meV_per_atom": 42}, "notes_on_the_results": {"notes": ["By their coarse meshes of k-points, the list's energies can be several meV off.", "The magnetic order is undecided, since the lowest states are too close to rank with confidence. One of them has opposed spins and no net moment, and the values are for another. The spins lie 7.3 Å or more apart and hardly couple, so they would be paramagnetic at all but the lowest temperatures.", "This is the lowest state found from five collinear starts. The list's distances and energies, per U, are from rougher runs with fewer k-points, on the structure relaxed from parallel spins. With the full k-points, and relaxed only where that promised a gain, the best other state lies within 0.1 meV per U of it. The gap depends on the order: in r²SCAN+U and on the same k-points, another state, with opposed spins and no net moment, has a gap that is 0.07 eV wider. The list leaves out the state without moments, which lies at +2682.", "The electrons with a U may settle in several states, and this is the lowest that a search found in this cell. A run that starts from free atoms' orbitals, with high parallel spins, ends instead in a metal. That lies 75 meV per atom above the lowest state that a search of the orbitals finds, with both on a starting guess that a learned potential had relaxed and DFT hadn't."]}}